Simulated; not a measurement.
{"formula": "KLaIn2Br6", "space_group": "R3", "property": "refractive index and optical absorption", "method": {"name": "r²SCAN+rVV10 by independent particles, moved to HSE06's gap, without excitons, local fields, phonons or spin–orbit coupling", "program": "dft", "known_error": "In our tests on 54 crystals with direct gaps over 1.2 eV, it missed the refractive index measured below the gap by 3% on average, while Abbe numbers were about a quarter too high, and absorption near the edge was often only half the measured."}, "notes": ["r²SCAN+rVV10 misplaces the f levels of La, so the transitions from or to them are unreliable.", "The onsets share the error of HSE06's gap. In our tests on 31 oxides and halides of Zn, Cd, Ga, In, Ge, Sn or Sb, HSE06's gap was nearly always narrower than the measured one, by 0.55 eV on average.", "The remaining notes are on the crystal's structure and ground state.", "The gap of a halide in r²SCAN+rVV10 is typically 25 to 35% too narrow, by our tests."], "caution": "Some of these results are doubtful; see the notes after them.", "structure": {"cell": {"a": 8.29, "c": 18.925}, "sites": [["K", "3a", 0, 0, 0], ["La", "3a", 0, 0, 0.4824], ["In", "3a", 0, 0, 0.2589], ["In", "3a", 0, 0, 0.7739], ["Br", "9b", -0.0063, 0.3938, 0.2216], ["Br", "9b", 0.0655, 0.6695, 0.0463]], "relaxed_in": "r²SCAN+rVV10", "starting_structure": "a calculated one from the Alexandria database"}, "values": {"refractive_index_at_long_wavelengths": 1.92, "electronic_permittivity": 3.69, "refractive_index_at_589_nm": 1.99, "refractive_index_at_589_nm_by_polarisation": {"across c": 2.0, "along c": 1.97}, "birefringence_at_long_wavelengths": 0.031, "birefringence_at_589_nm": 0.035, "abbe_number": 18, "onset_of_direct_absorption_at_1_per_μm_eV": 4.19, "onset_above_band_gap_eV": 0.19, "onset_of_direct_absorption_at_10_per_μm_eV": 4.41, "direct_absorption_at_589_nm_per_μm": 0, "efficiency_of_an_ideal_solar_cell_0.5_μm_thick_by_direct_absorption_percent": 0.0}, "ground_state": {"method": "r²SCAN+rVV10", "program": "dft", "energy_above_hull_meV_per_atom": 81, "magnetic_order": "none"}, "notes_on_the_results": {"notes": ["Every transition is moved up by 0.87 eV, which makes the least direct gap 4.19 eV, as in HSE06. The band gap in HSE06 is 4.00 eV, and without phonons nothing is absorbed between the two.", "The transition across r²SCAN+rVV10's least direct gap, at Γ, is forbidden or nearly so: its Kane energy 2|p|²/m is under 0.01 eV. The first transition at that point whose mean Kane energy is 1 eV or more lies 1.11 eV higher.", "The polarisations' onsets lie close together: their spread, from where one reaches 1 per μm to where all do, is 0.02 eV.", "Up to 11 eV, the mean ε₂, smoothed by 0.1 eV, has peaks of 4.8 at 4.9 eV, 6.6 at 6.3 eV and 4.0 at 8.5 eV.", "Spin–orbit coupling, which is left out, narrows the band gap by 0.09 eV, and may move the onsets by as much.", "The remaining notes are on the crystal's structure and ground state.", "The crystal's relaxation moved far from the starting structure."]}, "run_times": {"this_property": ["HSE06 single point with band energies (10 atoms, 16 k-points, bands at 3 k-points): 30 s on 16 vCPUs (Intel Xeon).", "r²SCAN+rVV10 single point with independent-particle optics (10 atoms, 50 k-points, 120 bands, k·p interpolation between the k-points): 70 s on 4 vCPUs (Intel Xeon).", "r²SCAN+rVV10 single point with independent-particle optics (10 atoms, 50 k-points, 1 k-point for the optics, 38 empty bands): 51 s on 4 vCPUs (Intel Xeon).", "Together these used 16 vCPU-minutes."]}}